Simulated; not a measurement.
{"formula": "YBiO4", "space_group": "I4_1/a", "property": "band gap", "method": {"name": "HSE06, without phonons or spin–orbit coupling, but for the values that name the coupling", "program": "dft", "known_error": "In our tests on 150 semiconductors to which it gave 1 to 4 eV, HSE06 missed the measured gap by 0.3 eV on average, and was up to about 1 eV too narrow in ionic ones."}, "notes": ["The change that spin–orbit coupling makes to the gap is from HSE06 made self-consistent with it.", "Coordinates of k are in the reciprocal axes of the conventional cell."], "caution": "The crystal's structure or ground state is in some doubt; see the notes after the results.", "structure": {"origin_choice": 2, "cell": {"a": 5.327, "c": 11.164}, "sites": [["Y", "4a", 0, 0.25, 0.125], ["Bi", "4b", 0, 0.25, 0.625], ["O", "16f", 0.1994, 0.0063, 0.2799]], "relaxed_in": "r²SCAN", "starting_structure": "a calculated one from the Alexandria database"}, "values": {"band_gap_eV": 2.47, "gap_type": "indirect", "valence_top_at": "zone-boundary point k = (0, 0, 1)", "conduction_bottom_at": "Γ", "least_direct_gap_eV": 2.54, "least_direct_gap_at": "Γ", "band_gap_with_spin_orbit_eV": 2.52, "least_direct_gap_with_spin_orbit_eV": 2.56}, "ground_state": {"method": "r²SCAN", "program": "dft", "energy_above_hull_meV_per_atom": 8, "band_gap_eV": 1.43, "band_gap_with_spin_orbit_eV": 1.46, "magnetic_order": "none"}, "notes_on_the_results": {"notes": ["The remaining notes are on the crystal's structure and ground state.", "The crystal lies 8 meV per atom above another structure of this formula, one built by analogy with a form of YTaO₄, in space group P2/c."]}, "run_times": {"this_property": ["HSE06 single point with band energies (12 atoms, 5×5×5 k-mesh, bands at 5 k-points): 29 s on 16 vCPUs (AMD EPYC).", "HSE06 single point (12 atoms, 32 k-points): 9 s on 16 vCPUs (AMD EPYC).", "HSE06+SOC single point (12 atoms, 32 k-points): 34 s on 16 vCPUs (AMD EPYC).", "Together these used 19 vCPU-minutes."]}}